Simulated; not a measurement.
{"material": "amorphous Si₇₃Al₂₇ oxynitride with 43% N", "family": "silicate glasses and oxynitrides", "design": {"base": "Si", "second": "Al", "second_percent": 27, "third": null, "third_percent": 0, "fourth": null, "fourth_percent": 0, "nitrogen": 43}, "nominal_atomic_percent": {"Al": 10.65, "N": 26.04, "O": 34.51, "Si": 28.8}, "method": "One cell of this glass, which learned potentials quenched from the melt and DFT then relaxed. One cell's values scatter about the glass's. Springs kept the hot anions from pairing. So fast a quench leaves more disorder than a real glass has, and the composition may really crystallise or unmix. VASP then calculated the cells in r²SCAN+rVV10 at one k-point, without spin. A cell counts as relaxed if no force is over 0.15 eV/Å. A learned potential proposes how the ions follow a strain or a field, and directions in which it slides are pinned. That can leave one cell's modulus a fifth too high. The moduli are Voigt's averages, an upper bound. Neighbours are counted within 1.32 times the cation's usual distance to its three nearest anions, and their means are over the cations. The mean bond length averages each kind of bond's median. The formation energy is from the elements' crystals and molecules, whose runs had their own cutoff and k-meshes, with no correction. The electrons' responses are plain r²SCAN's. The spectrum is of independent electrons on a finer mesh, with the empty bands raised by HSE06's shift. Tauc's line is fitted where α is 30,000 to 200,000 per cm, and no gap is given where it ends well below the cells' lowest transitions. The index is at 633 nm, from ε∞ in a finite field, with that spectrum's dispersion.", "check_against_measurements": {"summary": "Against measurements on dense films and bulk glasses of oxides and oxynitrides, this method's mean error, and its root-mean-square error in a change, were: density 1% low and 5% (45 cases); Young's modulus 18% low and 21% (29 cases); index 1% high and 3% (34 cases); dielectric constant κ 3% low and 37% (76 cases); Tauc gap 13% low and 23% (31 cases, and 1 with no value). Over amorphous materials of all sorts, they were 1% high and 2% for 50 bond lengths, and 1% high and 13% for 53 coordination numbers. No formation energy or thermal conductivity was compared.", "properties": {"density": {"bar": "met", "least_change_taken_as_resolved": "12%"}, "Young's modulus": {"bar": "missed, with an error in a change of 21% (23% among films), against a bar of 11% and 64% for predicting no change", "least_change_taken_as_resolved": "26%"}, "refractive index": {"bar": "missed, with an error in a change of 4.1% among films, against a bar of 3.5% and 19% for predicting no change", "least_change_taken_as_resolved": "7%"}, "dielectric constant κ": {"bar": "missed, with an error in a change of 37% (45% among films), against a bar of 15% and 90% for predicting no change", "least_change_taken_as_resolved": "57%"}, "Tauc gap": {"bar": "missed, with an error in a change of 23%, against a bar of 9% and 39% for predicting no change", "least_change_taken_as_resolved": "26%"}, "mean bond length": {"bar": "missed, with an error in a change of 2.7% among films, against a bar of 2% and 22% for predicting no change", "least_change_taken_as_resolved": "4%"}, "mean coordination number": {"bar": "missed, with an error in a change of 13% (15% among films), against a bar of 10% and 69% for predicting no change", "least_change_taken_as_resolved": "17%"}}}, "atoms_in_the_cell": {"Al": 11, "N": 27, "O": 36, "Si": 30}, "density_g_per_cm3": 2.792, "youngs_modulus_gpa": 149.405, "mean_coordination": 4.024, "mean_bond_length_angstrom": 1.722, "formation_energy_ev_per_atom": -2.101, "static_dielectric_constant": 6.925, "refractive_index": 1.759, "tauc_gap_ev": 4.9, "bulk_modulus_gpa": 101.787, "shear_modulus_gpa": 59.507, "electronic_dielectric_constant": 3.031, "hse06_gap_between_levels_at_gamma_ev": 4.734, "failures": [], "structure_from_the_learned_potential": {"cubic_cell_side_angstrom": 10.782, "positions_angstrom": {"Al": [[2.769, 9.353, 5.148], [4.792, 3.277, 4.785], [5.713, 9.206, 5.987], [3.553, 0.84, 6.122], [7.374, 4.488, 10.776], [0.394, 0.622, 5.735], [1.343, 3.951, 9.569], [6.524, 10.441, 0.841], [7.746, 7.841, 10.545], [2.545, 5.145, 4.154], [5.072, 8.027, 0.544]], "N": [[7.37, 1.343, 0.817], [6.069, 7.358, 9.921], [7.83, 3.932, 1.677], [4.492, 4.159, 6.392], [3.909, 6.382, 4.792], [10.319, 2.336, 5.602], [6.143, 8.068, 4.499], [9.644, 0.753, 9.515], [6.069, 10.547, 2.73], [4.797, 6.934, 2.127], [0.466, 7.756, 1.003], [8.836, 6.631, 5.335], [3.558, 0.948, 2.661], [3.192, 4.021, 9.096], [10.122, 5.659, 2.122], [8.334, 8.793, 3.636], [8.653, 1.715, 3.282], [2.121, 0.306, 4.933], [8.357, 3.294, 9.724], [0.111, 7.84, 3.9], [3.156, 7.36, 0.17], [10.054, 1.893, 0.868], [3.525, 3.638, 3.524], [6.886, 10.436, 5.37], [0.01, 3.709, 8.204], [10.071, 10.174, 2.24], [0.727, 5.619, 10.345]], "O": [[7.603, 6.197, 2.993], [7.506, 2.414, 5.578], [1.469, 7.858, 8.937], [9.09, 8.765, 9.896], [0.988, 1.24, 7.268], [6.234, 0.961, 7.515], [4.828, 6.794, 7.362], [5.929, 9.023, 7.731], [1.365, 2.273, 10.113], [8.604, 6.168, 10.719], [6.352, 10.456, 9.862], [3.848, 9.001, 3.648], [10.195, 10.202, 5.013], [6.473, 5.612, 5.655], [1.889, 8.606, 6.379], [0.058, 7.002, 6.84], [8.876, 4.19, 4.172], [6.96, 8.709, 1.045], [5.73, 4.436, 10.26], [0.925, 10.452, 0.042], [4.295, 2.606, 0.72], [5.832, 2.611, 2.947], [3.409, 4.804, 0.862], [4.144, 9.936, 6.103], [1.797, 9.867, 2.441], [7.438, 6.914, 7.685], [0.722, 1.515, 3.001], [0.842, 5.555, 4.698], [10.661, 9.521, 7.862], [5.024, 1.613, 5.311], [1.985, 3.607, 6.576], [8.393, 4.561, 7.255], [8.184, 10.124, 7.871], [2.125, 6.195, 2.605], [4.531, 9.712, 0.952], [3.619, 1.82, 7.508]], "Si": [[9.185, 3.796, 8.408], [8.682, 1.782, 10.584], [6.687, 10.431, 8.351], [10.593, 6.71, 5.258], [7.36, 2.352, 2.194], [0.595, 9.545, 1.339], [4.434, 10.266, 2.474], [7.748, 7.302, 4.149], [6.526, 1.174, 5.923], [10.009, 1.144, 2.365], [0.589, 2.78, 6.892], [3.399, 6.292, 1.429], [4.699, 7.447, 3.704], [8.932, 2.647, 4.721], [2.007, 0.562, 3.233], [8.635, 4.944, 2.75], [3.386, 3.41, 7.496], [1.633, 7.129, 10.352], [6.946, 9.729, 3.854], [4.861, 5.762, 6.098], [0.544, 6.8, 2.607], [10.183, 6.154, 0.477], [0.291, 1.163, 10.452], [0.836, 8.262, 7.519], [7.848, 5.888, 6.504], [6.004, 7.412, 8.309], [4.212, 3.944, 10.496], [4.201, 2.544, 2.348], [9.448, 9.96, 8.858], [9.92, 9.301, 3.732]]}}, "structure_relaxed_by_dft": {"cubic_cell_side_angstrom": 10.758, "positions_angstrom": {"Al": [[2.76, 9.312, 5.125], [4.832, 3.25, 4.725], [5.692, 9.177, 5.982], [3.52, 0.827, 6.125], [7.364, 4.504, 10.749], [0.382, 0.614, 5.741], [1.354, 3.95, 9.543], [6.507, 10.415, 0.852], [7.737, 7.827, 10.52], [2.542, 5.121, 4.158], [5.075, 8.005, 0.549]], "N": [[7.344, 1.343, 0.82], [6.063, 7.319, 9.909], [7.805, 3.928, 1.674], [4.518, 4.122, 6.351], [3.888, 6.365, 4.789], [10.279, 2.327, 5.61], [6.116, 8.054, 4.496], [9.62, 0.76, 9.478], [6.042, 10.536, 2.73], [4.798, 6.904, 2.124], [0.468, 7.732, 1.01], [8.813, 6.631, 5.32], [3.533, 0.951, 2.64], [3.196, 4.031, 9.05], [10.103, 5.637, 2.119], [8.302, 8.784, 3.624], [8.621, 1.718, 3.281], [2.107, 0.295, 4.925], [8.346, 3.301, 9.707], [0.107, 7.836, 3.899], [3.156, 7.344, 0.173], [10.034, 1.887, 0.865], [3.5, 3.629, 3.519], [6.873, 10.417, 5.378], [0.027, 3.702, 8.186], [10.043, 10.155, 2.228], [0.734, 5.604, 10.322]], "O": [[7.587, 6.197, 2.979], [7.462, 2.425, 5.564], [1.465, 7.847, 8.922], [9.087, 8.739, 9.866], [1.017, 1.24, 7.25], [6.218, 0.971, 7.52], [4.818, 6.765, 7.347], [5.908, 8.994, 7.726], [1.38, 2.282, 10.112], [8.586, 6.151, 10.699], [6.36, 10.423, 9.851], [3.832, 8.975, 3.626], [10.15, 10.193, 5.002], [6.464, 5.61, 5.626], [1.88, 8.556, 6.345], [0.056, 6.959, 6.839], [8.848, 4.19, 4.173], [6.951, 8.689, 1.049], [5.723, 4.434, 10.229], [0.923, 10.426, 0.031], [4.302, 2.598, 0.708], [5.805, 2.628, 2.972], [3.386, 4.785, 0.842], [4.124, 9.9, 6.09], [1.791, 9.844, 2.431], [7.427, 6.89, 7.677], [0.71, 1.52, 3.007], [0.831, 5.557, 4.654], [10.643, 9.504, 7.822], [4.99, 1.586, 5.299], [1.998, 3.603, 6.523], [8.396, 4.548, 7.22], [8.159, 10.087, 7.841], [2.134, 6.177, 2.603], [4.522, 9.688, 0.939], [3.616, 1.81, 7.509]], "Si": [[9.176, 3.783, 8.383], [8.658, 1.788, 10.564], [6.667, 10.403, 8.336], [10.559, 6.705, 5.248], [7.334, 2.354, 2.197], [0.588, 9.518, 1.329], [4.41, 10.246, 2.459], [7.719, 7.296, 4.142], [6.492, 1.177, 5.922], [9.978, 1.149, 2.361], [0.6, 2.782, 6.87], [3.402, 6.27, 1.423], [4.682, 7.419, 3.696], [8.9, 2.646, 4.721], [1.992, 0.563, 3.233], [8.614, 4.938, 2.744], [3.4, 3.402, 7.459], [1.636, 7.113, 10.333], [6.927, 9.729, 3.855], [4.853, 5.733, 6.08], [0.55, 6.763, 2.639], [10.174, 6.146, 0.482], [0.298, 1.165, 10.42], [0.835, 8.232, 7.5], [7.835, 5.876, 6.484], [5.989, 7.381, 8.3], [4.207, 3.934, 10.452], [4.162, 2.551, 2.333], [9.431, 9.942, 8.823], [9.885, 9.289, 3.72]]}}, "run_times": ["melt and quench on the learned potential PET-MAD-S 1.6 (with VASP's single points, to correct its pressure), 6 runs (101 to 104 atoms): 3,342 to 5,488 s each on 4 vCPUs (AMD EPYC, Intel Xeon).", "r²SCAN+rVV10 relaxation in VASP, 6 runs (101 to 104 atoms): 183 to 363 s each on 16 vCPUs (AMD EPYC, Intel Xeon).", "r²SCAN response to a field in VASP, 4 runs (104 atoms): 825 to 1,514 s each on 16 vCPUs (AMD EPYC, Intel Xeon).", "r²SCAN+rVV10 force constants in VASP, 4 runs (104 atoms): 542 to 686 s each on 16 vCPUs (AMD EPYC).", "r²SCAN+rVV10 elastic constants in VASP, 6 runs (101 to 104 atoms): 584 to 873 s each on 16 vCPUs (AMD EPYC).", "HSE06 levels in VASP, 4 runs (104 atoms): 104 to 141 s each on 16 vCPUs (AMD EPYC, Intel Xeon).", "r²SCAN optical spectrum in VASP, 4 runs (104 atoms): 357 to 534 s each on 16 vCPUs (AMD EPYC)."]}